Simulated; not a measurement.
{"formula": "MnScInTe3", "space_group": "Cmcm", "property": "orbital make-up of the electronic states", "method": {"name": "r²SCAN+rVV10, with Löwdin's projections of the states", "program": "our DFT code", "known_error": "In our tests on 61 crystals, our DFT code and VASP agreed within 0.05 eV on a centre and 1 point on a share nine times in ten, but another choice of orbitals often changes a share by 10 to 60% of itself, and typically moves a centre by 0.1 eV, or by 0.3 for an early metal's d and 0.7 for a metal's p."}, "notes": ["Our DFT code projects the states on free atoms' orbitals, made orthogonal by Löwdin's method, and our own script averages over energy, so counts and shares are approximate.", "A shell's centre is the mean energy of the middle 80% of its filled states, over all its element's atoms, and its marks are the means around their 10% and 90% points. Its count includes its share of the bonds, so a formally empty shell has one too.", "Energies are from the valence-band top, and states are counted down to −12 eV, or −17 for Sc 3d, In 5s, In 5p, Te 5s and Te 5p. A shell may have gaps between its marks, so its centre is a mean and needn't be a level. Weight in a distant band can pull a mark far out, and the centre too.", "The shares of the highest filled and the lowest empty state are means over any states that are degenerate with them. Those within 0.3 eV can differ, since a flatter band nearby can outweigh that state.", "The rest of the states lies in shells that aren't named, such as most elements' outer s, or in no orbital, as between the atoms. Most metals' empty p shells aren't projected on, so their neighbours' counts and shares take in part of that weight.", "The d shell of Sc is wide enough to take in part of the neighbours' states, so its weight in the filled states can be too high.", "These states are calculated without spin–orbit coupling, which would split In 5p and Te 5p.", "The remaining notes are on the crystal's structure and ground state.", "A non-collinear magnetic order, of which none was calculated, may be lower.", "Without a U, the gap in r²SCAN+rVV10 of a compound with moments on an open d shell can be several times too narrow.", "r²SCAN+rVV10 can choose the wrong magnetic order, or give one to a crystal that really has none."], "structure": {"cell": {"a": 4.205, "b": 14.906, "c": 11.136}, "sites": [["Mn", "4c", 0, 0.4596, 0.25], ["Sc", "4a", 0, 0, 0], ["In", "4c", 0, 0.7565, 0.25], ["Te", "4c", 0, 0.0731, 0.25], ["Te", "8f", 0, 0.365, 0.0474]], "relaxed_in": "r²SCAN+rVV10", "starting_structure": "a calculated one from the Open Quantum Materials Database"}, "values": {"filled_shells": {"Mn 3d": {"electrons_per_atom": 5.5, "centre_eV": -3.34, "lower_mark_eV": -4.3, "upper_mark_eV": -1.4}, "Sc 3d": {"electrons_per_atom": 1.7, "centre_eV": -2.34, "lower_mark_eV": null, "upper_mark_eV": -0.9}, "In 5s": {"electrons_per_atom": 1.9, "centre_eV": -3.58, "lower_mark_eV": -5.6, "upper_mark_eV": -0.7}, "In 5p": {"electrons_per_atom": 1.1, "centre_eV": null, "lower_mark_eV": null, "upper_mark_eV": -1.5}, "Te 5s": {"electrons_per_atom": 1.8, "centre_eV": -11.11, "lower_mark_eV": -11.8, "upper_mark_eV": -8.7}, "Te 5p": {"electrons_per_atom": 4.6, "centre_eV": -2.64, "lower_mark_eV": -4.7, "upper_mark_eV": -1.0}}, "shares_within_0.3_eV_of_the_valence_band_top_percent": {"Te 5p": 56, "In 5s": 22, "Mn 3d": 10, "Sc 3d": 6, "Te 5s": 1, "In 5p": 1, "the rest": 3}, "shares_within_0.3_eV_of_the_conduction_band_bottom_percent": {"Sc 3d": 53, "Mn 3d": 26, "In 5p": 7, "Te 5p": 7, "Te 5s": 1, "the rest": 7}, "shares_of_the_highest_filled_state_percent": {"Te 5p": 61, "In 5s": 23, "Mn 3d": 9, "Te 5s": 2, "Sc 3d": 2, "In 5p": 1, "the rest": 2}, "shares_of_the_lowest_empty_state_percent": {"Sc 3d": 47, "Mn 3d": 26, "In 5p": 13, "Te 5p": 5, "the rest": 8}}, "ground_state": {"method": "r²SCAN+rVV10", "program": "our DFT code", "energy_above_hull_meV_per_atom": 37, "magnetic_order": "antiferromagnetic"}, "notes_on_the_results": {"notes": ["Part of In 5p lies far down, among the s bands, which pull its lower mark down to −11.3 eV, and can pull its centre too, which comes out at −4.48 eV, so neither is given as a value.", "Part of Sc 3d lies far down, among the s bands, which pull its lower mark down to −7.0 eV, so that isn't given as a value."]}, "run_times": {"this_property": ["Our DFT code, r²SCAN+rVV10 single point with density of states (24 atoms, 48 k-points, 280-point k-mesh for the density of states, spin-polarised): 2.2 min on 16 vCPUs (AMD EPYC)."]}}